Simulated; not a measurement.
{"formula": "C28H22N4", "space_group": "P-1", "property": "orbital make-up of the electronic states", "method": {"name": "r²SCAN+rVV10, with Löwdin's projections of the states", "program": "our DFT code", "known_error": "In our tests on 61 crystals, our DFT code and VASP agreed within 0.05 eV on a centre and 1 point on a share nine times in ten, but another choice of orbitals often changes a share by 10 to 60% of itself, and typically moves a centre by 0.1 eV, or by 0.3 for an early metal's d and 0.7 for a metal's p."}, "notes": ["Our DFT code projects the states on free atoms' orbitals, made orthogonal by Löwdin's method, and our own script averages over energy, so counts and shares are approximate.", "A shell's centre is the mean energy of the middle 80% of its filled states, over all its element's atoms, and its marks are the means around their 10% and 90% points. Its count includes its share of the bonds, so a formally empty shell has one too.", "Energies are from the valence-band top, and states are counted down to −12 eV. A shell may have gaps between its marks, so its centre is a mean and needn't be a level. Weight in a distant band can pull a mark far out, and the centre too.", "The shares of the highest filled and the lowest empty state are means over any states that are degenerate with them. Those within 0.3 eV can differ, since a flatter band nearby can outweigh that state.", "The rest of the states lies in shells that aren't named, such as most elements' outer s, or in no orbital, as between the atoms.", "The remaining notes are on the crystal's structure and ground state.", "In a crystal of molecules, the gap in r²SCAN+rVV10 was typically 35 to 45% narrower than by G₀W₀ in our tests."], "caution": "Some of these results are doubtful; see the notes after them.", "structure": {"cell": {"a": 7.032, "b": 7.546, "c": 9.62, "alpha": 85.52, "beta": 75.86, "gamma": 75.34}, "sites": [["C", "2i", 0.0021, 0.4548, 0.2631], ["C", "2i", 0.037, 0.6248, 0.2698], ["C", "2i", 0.0796, 0.2082, 0.7871], ["C", "2i", 0.1105, 0.298, 0.3244], ["C", "2i", 0.1324, 0.2124, 0.9176], ["C", "2i", 0.1472, 0.0439, 0.7119], ["C", "2i", 0.242, 0.056, 0.9741], ["C", "2i", 0.259, 0.8894, 0.768], ["C", "2i", 0.2528, 0.3128, 0.3952], ["C", "2i", 0.2941, 0.4839, 0.4024], ["C", "2i", 0.3046, 0.8912, 0.9013], ["C", "2i", 0.3939, 0.7358, 0.416], ["C", "2i", 0.4127, 0.7187, 0.964], ["C", "2i", 0.43, 0.5502, 0.4584], ["H", "2i", 0.0815, 0.338, 0.978], ["H", "2i", 0.1185, 0.5541, 0.7856], ["H", "2i", 0.0806, 0.1657, 0.3168], ["H", "2i", 0.1103, 0.0374, 0.6098], ["H", "2i", 0.275, 0.06, 0.0781], ["H", "2i", 0.3089, 0.7631, 0.7084], ["H", "2i", 0.3351, 0.1933, 0.4434], ["H", "2i", 0.334, 0.6101, 0.9672], ["H", "2i", 0.4231, 0.7391, 0.0726], ["H", "2i", 0.4344, 0.331, 0.1016], ["H", "2i", 0.47, 0.8374, 0.4323], ["N", "2i", 0.1861, 0.6346, 0.3367], ["N", "2i", 0.2479, 0.7882, 0.3445]], "relaxed_in": "r²SCAN+rVV10", "starting_structure": "a measured one from the Crystallography Open Database"}, "values": {"filled_shells": {"C 2p": {"electrons_per_atom": 2.8, "centre_eV": -5.52, "lower_mark_eV": -9.6, "upper_mark_eV": -1.9}, "H 1s": {"electrons_per_atom": 0.7, "centre_eV": -6.34, "lower_mark_eV": -10.0, "upper_mark_eV": -4.0}, "N 2p": {"electrons_per_atom": 2.9, "centre_eV": -5.2, "lower_mark_eV": -9.3, "upper_mark_eV": -1.8}}, "shares_within_0.3_eV_of_the_valence_band_top_percent": {"C 2p": 78, "N 2p": 20, "the rest": 1}, "shares_within_0.3_eV_of_the_conduction_band_bottom_percent": {"C 2p": 86, "N 2p": 8, "H 1s": 2, "the rest": 4}, "shares_of_the_highest_filled_state_percent": {"C 2p": 78, "N 2p": 21, "the rest": 1}, "shares_of_the_lowest_empty_state_percent": {"C 2p": 86, "N 2p": 8, "H 1s": 2, "the rest": 5}}, "ground_state": {"method": "r²SCAN+rVV10", "program": "our DFT code", "energy_above_hull_meV_per_atom": 195, "magnetic_order": "none"}, "notes_on_the_results": {"notes": ["What a shell has below the lowest energy that is counted, as in the 2s bands of N, O and F, is left out, so its count can be short. That limit may run through a band here, so the marks and centres of H 1s may depend on it.", "The remaining notes are on the crystal's structure and ground state.", "Its volume ends 6% smaller than in the measured structure from which it began. The calculation leaves out thermal and zero-point expansion."]}, "run_times": {"this_property": ["Our DFT code, r²SCAN+rVV10 single point with density of states (54 atoms, 48 k-points, 432-point k-mesh for the density of states): 1.9 min on 16 vCPUs (AMD EPYC)."]}}